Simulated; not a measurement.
{"formula": "Sn3Se3S", "space_group": "P2_1/m", "property": "Bader charges", "method": {"name": "r²SCAN+rVV10, with Bader's analysis of the density", "program": "our DFT code", "known_error": "In our tests on over 100 crystals, our DFT code's and VASP's mean charges of an element differed by 0.01 e in the median, and by about 0.3 e at most, in perchlorates, where our DFT code's match a calculation with all the electrons."}, "notes": ["Sites are numbered by element in the order of the structure's list, and are given only where an element's atoms differ by 0.05 e or more.", "A Bader charge is not an oxidation state: in a salt it's usually smaller, and in an alloy it also counts how the atoms share the space.", "Our own script averages the atoms' charges, and gives any maximum of the density on a bond between two like atoms of a non-metal or metalloid to those atoms.", "Electrons between the atoms, as in an electride, count as an atom's unless the density has a maximum there.", "The values leave out spin–orbit coupling."], "caution": "The crystal's structure or ground state is in some doubt; see the notes after the results.", "values": {"mean_charges_e": {"Sn": 1.09, "Se": -0.76, "S": -1.0}, "charges_of_unlike_sites_e": {"Sn1": 1.02, "Sn2": 0.87, "Sn3": 1.39, "Se1": -0.73, "Se2": -0.8, "Se3": -0.75}, "mean_basin_volumes_Å3": {"Sn": 22.0, "Se": 30.5, "S": 25.8}}, "structure": {"cell": {"a": 8.949, "b": 3.948, "c": 10.568, "beta": 100.88}, "sites": [["Sn", "2e", 0.0535, 0.25, 0.2684], ["Sn", "2e", 0.6278, 0.25, 0.4466], ["Sn", "2e", 0.6583, 0.25, 0.9295], ["Se", "2e", 0.1454, 0.25, 0.9958], ["Se", "2e", 0.1686, 0.25, 0.5565], ["Se", "2e", 0.5543, 0.25, 0.1566], ["S", "2e", 0.7424, 0.25, 0.7088]], "relaxed_in": "r²SCAN+rVV10", "starting_structure": "a calculated one from the Alexandria database"}, "ground_state": {"method": "r²SCAN+rVV10", "program": "our DFT code", "energy_above_hull_meV_per_atom": 34, "magnetic_order": "none"}, "notes_on_the_results": {"notes": ["The remaining notes are on the crystal's structure and ground state.", "The ground state's bands, in r²SCAN+rVV10, touch or overlap only slightly, and that functional can close a real gap."]}, "run_times": {"this_property": ["Our DFT code, r²SCAN+rVV10 single point with Bader charges (14 atoms, 240 k-points): 27 s on 16 vCPUs (AMD EPYC)."]}}